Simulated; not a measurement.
{"formula": "Y2TiTe4", "space_group": "C2/m", "property": "magnetic ordering temperature, exchange couplings and magnons", "method": {"name": "r²SCAN linear response, with a classical Monte Carlo", "program": "The DFT code and UppASD 6.0.2"}, "notes": ["These values belong to the calculated collinear order, which may well not be the real one, and another order would have others.", "The spins are turned slightly, with all the electrons free to relax, and the energy is mapped on E = −Σ J e·e over pairs of unit vectors, so a positive J favours parallel spins.", "The model leaves out anisotropy, which can hold a collinear order against a small gain.", "The Curie–Weiss temperature is much rougher than an ordering temperature, and can have the wrong sign where couplings compete.", "A coupling's neighbours are the number of such pairs that an atom of its first site has, on average.", "With the same couplings, quantum spins S would have mean-field and Curie–Weiss temperatures (S + 1)/S times as large as these classical ones.", "The values leave out spin–orbit coupling.", "The remaining notes are on the crystal's structure and ground state.", "Without a U, the gap in r²SCAN+rVV10 of a compound with moments on an open d shell can be several times too narrow.", "r²SCAN+rVV10 can choose the wrong magnetic order, or give one to a crystal that really has none."], "caution": "Some of these results are doubtful; see the notes after them.", "structure": {"cell": {"a": 15.408, "b": 4.256, "c": 7.493, "beta": 118.7}, "sites": [["Y", "4i", 0.2577, 0, 0.2715], ["Ti", "2a", 0, 0, 0], ["Te", "4i", 0.111, 0, 0.4365], ["Te", "4i", 0.3789, 0, 0.0378]], "relaxed_in": "r²SCAN+rVV10", "starting_structure": "a calculated one from the Alexandria database"}, "values": {"neel_temperature_K": 38, "mean_field_temperature_K": 127, "curie_weiss_temperature_K": -138, "model_keeps_the_order": false, "magnon_bandwidth_meV": null, "mean_spins_with_what_they_induce_μB": {"Ti": 1.8}, "chief_couplings": [{"pair": "Ti–Ti", "distance_Å": 4.26, "neighbours": 2, "spins": "opposed", "J_meV": -15.5}, {"pair": "Ti–Ti", "distance_Å": 7.49, "neighbours": 2, "spins": "parallel", "J_meV": 1.4}, {"pair": "Ti–Ti", "distance_Å": 7.99, "neighbours": 4, "spins": "half opposed", "J_meV": 0.36}, {"pair": "Ti–Ti", "distance_Å": 8.04, "neighbours": 2, "spins": "parallel", "J_meV": -1.9}, {"pair": "Ti–Ti", "distance_Å": 8.04, "neighbours": 2, "spins": "opposed", "J_meV": -1.4}, {"pair": "Ti–Ti", "distance_Å": 8.51, "neighbours": 2, "spins": "parallel", "J_meV": -1.0}]}, "ground_state": {"method": "r²SCAN+rVV10", "program": "dft", "energy_above_hull_meV_per_atom": 36, "magnetic_order": "antiferromagnetic"}, "notes_on_the_results": {"notes": ["In this calculation it is an insulator, with a gap of 0.45 eV. That is judged on a k-mesh, between whose points so narrow a gap may close.", "All of one atom's couplings add up to: Ti +32.3 meV. In such a sum each counts as positive where it favours this order. The model fades them out between 7 and 14 Å, and each sum is of the faded ones, though the chief couplings are given whole. In the model, parallel spins lie 34 meV per spin above this order, with the structure held.", "Cooled in UppASD, the model ends in a spiral or canted state, 0.06 meV per spin below this order. That gain is 0.3% of the cooled state's energy. In that state the Ti–Ti pairs at 8.04 Å that are parallel in this order have a mean cosine of 0.00, and the Ti–Ti pairs at 8.04 Å that are opposed in this order have a mean cosine of −0.10.", "In a classical Monte Carlo (UppASD) the cooled state orders at 38 K, against 127 K in mean field. That state isn't the collinear order that was calculated, but is nearly level with it and has no net moment either, so its temperatures are taken for the crystal's. In one direction its order has next to no stiffness, since its layers or chains are hardly coupled or since couplings cancel, and a lone layer or chain of such spins never quite orders. So the Monte Carlo's figure is only an estimate: the temperature at which the order spreads across the finite sample that was simulated, or across one of its layers. Whether and where the real crystal orders would depend on its anisotropy and on quantum fluctuations, which are left out.", "The response is on a k-mesh of 72 points, with a smearing of 0.05 eV."]}, "run_times": {"this_property": ["r²SCAN single point (14 atoms, 48 k-points, spin-polarised, light settings): 14 s on 16 vCPUs (Intel Xeon).", "r²SCAN single point with exchange couplings (14 atoms, 72 k-points, spin-polarised): 14 min on 16 vCPUs (Intel Xeon).", "UppASD, classical Heisenberg Monte Carlo temperature scan with the model's ground state (2 spins and 50 couplings per cell, supercells of some thousands of spins): 5.4 min on 2 vCPUs (AMD EPYC).", "Together these used 3.9 vCPU-hours."]}}